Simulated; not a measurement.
{"film": "amorphous In–Ga oxide (In:Ga = 3:1)", "defect": "one added H", "method": "Plane-wave PAW DFT in VASP 6.6.1, with the potentials In_d, Ga_d_GW, Zn, O and H, at 450 eV, in a periodic amorphous cell of about 72 metal atoms, made self-consistent at the one k-point (¼, ¼, ¼). Each run begins with a rough one in PBEsol, which in a charged cell gives a BRMIX warning, as it starts from neutral atoms. Every run is a single point at a structure that r²SCAN relaxed in our DFT code, in a cell that a learned potential had quenched. A defect's structure is a minimum from a search about one site. It needn't be the lowest there, nor its charge the stable one. The cell has one defect for about 100 O, and a uniform background cancels any charge. Its O are matched to the perfect film's by the least movement, which also names any vacant site, and a distance from the defect is from the nearest of that site and its H. r²SCAN and LAK are meta-GGAs, and HSE06 is a screened hybrid. A quadrupole coupling, as NMR sees it, is C_Q = eQV_zz/h, where V_zz is the largest principal value in size of the electric field gradient at the nucleus, with the atoms at rest and no spin. η is that tensor's asymmetry, from 0 to 1, and near 1 the sign of C_Q means little. Q is 2.85783 for ²H, −25.58 for ¹⁷O, 772 for ¹¹⁵In, 107 for ⁷¹Ga and 122 for ⁶⁷Zn, in mb (Pyykkö, Mol. Phys. 116, 1328, 2018), the last good to 8%. The cores are frozen, so their polarisation is left out. The atoms described are any H, any hydroxyl's O, the nearest metal to any H on metal and, where electrons are trapped, the nearby metal or pair of metals whose spheres gain most s electrons in r²SCAN. Beside an H, those must also match the metals that hold the electrons in our DFT code. If that leaves no O or no metal, the most changed one is added, which is that within 4 Å whose 1s level the defect moves most, up or down. In, Ga and Zn count as bonded to O within 2.65, 2.35 and 2.5 Å, and to H within 2.45, 2.2 and 2.25, and H to O within 1.3.", "film's_making": "The film is modelled by 8 cubic, periodic and stoichiometric cells of 180 atoms, with no surface and no hydrogen of their own. A learned potential cooled each from a melt, at 10 K/ps from 1,900 to 700 K, at no pressure. r²SCAN relaxed the cells to zero pressure, though a cube keeps a shear stress of about 1 GPa, and aged them: it put a vacancy (neutral, and +2) or a proton at each O, or a hydride beside each metal atom, relaxed, undid that and relaxed again, and kept any form that was over 0.04 eV lower with no O–O or metal–metal bond. A wider search can still find lower ones. A sputtered or ALD film isn't made so, and its structure may differ.", "known_errors": "Against PySCF's r²SCAN with all electrons in 11 small molecules, the gradients at In, Ga and Zn were on average 10 to 12% too small with the usual potentials, and 2 to 4% with semicore ones, which free the next s and p shells. With either they were about 4% too small at O, and 3% too large at H. In four cells of amorphous InGaZnO₄, semicore potentials raised In's by 10%, Ga's by 9% and Zn's by 4%. No value here is corrected for that. In five defects' cells with the usual potentials, a cutoff of 600 eV or four k-points moved an element's in r²SCAN by under 1% on average. No larger cell was tried, and no second code has repeated a film.", "lab_check": "Against seven measured couplings of Zn, Ga and O in crystalline oxides and hydroxides, r²SCAN's median miss was 20%, which misses our bar of 15%, LAK's 20% and HSE06's 18%. r²SCAN's were 20 to 26% too small at three Ga, 43% at the one Zn, and up to 17% too large at three O. With semicore potentials, which we tried afterwards, its median miss was 18%. We found none at In or H, or in a film.", "series": "Quadrupole couplings: added H atoms in amorphous In–Ga oxide (In:Ga = 3:1)", "cell": {"name": "cell 8, site 91", "atoms_with_no_defect": "In54 Ga18 O108", "side_Å": 13.25, "film's_density_g/cm³": 6.51}, "charge": "−1", "hydrogen_is": "H on metal", "atoms_within_4_Å_of_the_defect_or_described_below,_by_their_numbers_in_this_cell,_xyz_in_Å": "H 180: 0.00 0.00 0.00; In 34: -1.49 1.20 -0.11; In 2: 0.96 -1.14 -1.24; In 33: 1.22 1.12 1.77; O 132: 2.42 -0.21 0.17; O 143: -2.37 -0.46 0.92; O 120: -0.91 -0.85 -2.28; O 156: -0.06 2.50 0.88; O 125: 0.58 -0.76 2.55; O 145: -0.75 2.28 -1.75; O 136: 1.26 -2.71 0.10; In 23: -2.45 -1.61 -0.89; In 35: -1.42 -1.65 2.32; Ga 62: 2.83 1.29 -0.92; O 105: 2.13 0.18 -2.54; O 126: -3.07 0.46 -1.43; O 129: -1.52 -3.06 0.57; O 168: 2.74 2.24 0.78; In 27: -1.67 1.00 -3.12; O 175: -2.86 2.30 1.01; O 91: 2.04 2.76 -1.88; In 50: 3.21 -2.13 0.76; O 85: 1.17 -2.44 -2.90", "about_this_form": ["This form came from a search for H on metal, which usually isn't the lowest at this charge: in r²SCAN a hydroxyl beside a metal–metal bond is often lower."], "nuclei": [{"nucleus": "²H of atom 180", "is": "an H on metal", "neighbours_(and_how_many_O_each_metal_has)": "In at 1.92 Å (5 O), In at 1.94 Å (5 O), In at 2.43 Å (6 O); nearest O at 2.44 and 2.58 Å", "C_Q_MHz": {"r²SCAN": 0.049, "LAK": 0.051, "HSE06": 0.051}, "η": {"r²SCAN": 0.41, "LAK": 0.41, "HSE06": 0.41}}, {"nucleus": "¹⁷O of atom 143", "is": "the most changed O within 4 Å", "neighbours_(and_how_many_O_each_metal_has)": "In at 2.07 Å (6 O), In at 2.14 Å (6 O), In at 2.15 Å (5 O), In at 2.61 Å (7 O)", "from_the_defect_Å": 2.58, "in_the_perfect_film": "In at 2.07 Å (5 O), In at 2.14 Å (5 O), In at 2.22 Å (6 O), In at 2.36 Å (6 O)", "moved_from_there_Å": 1.6, "in_the_perfect_film_in_r²SCAN": {"C_Q_MHz": -1.55, "η": 0.89}, "C_Q_MHz": {"r²SCAN": 1.93, "LAK": 1.71, "HSE06": 2.13}, "η": {"r²SCAN": 0.36, "LAK": 0.34, "HSE06": 0.37}}, {"nucleus": "¹¹⁵In of atom 34", "is": "the nearest metal to an H on metal", "neighbours": "O at 2.09, 2.09, 2.15, 2.17 and 2.19 Å; H at 1.92 Å; nearest metal In at 3.02 Å", "from_the_defect_Å": 1.92, "in_the_perfect_film": "O at 2.05, 2.06, 2.07, 2.13 and 2.14 Å; nearest metal In at 3.05 Å", "moved_from_there_Å": 0.19, "in_the_perfect_film_in_r²SCAN": {"C_Q_MHz": -101, "η": 0.7}, "C_Q_MHz": {"r²SCAN": -143, "LAK": -141, "HSE06": -152}, "η": {"r²SCAN": 0.52, "LAK": 0.54, "HSE06": 0.48}}], "other_atoms_within_4_Å": {"columns": "the atom (and its neighbours), its distance from the defect in Å, C_Q in MHz in the perfect film in r²SCAN, the same here in r²SCAN, LAK and HSE06, and η here in r²SCAN", "rows": ["In 2 (5 O and 1 H, was 6 O) 1.94 -180 163 161 169 0.85", "In 33 (6 O and 1 H, was 6 O) 2.43 -212 -224 -223 -236 0.97", "O 132 (In3Ga) 2.44 -2.70 -3.67 -3.54 -3.78 0.31", "O 120 (In4) 2.60 -2.63 -2.44 -2.39 -2.46 0.37", "O 156 (In4) 2.66 -1.68 -1.72 -1.62 -1.82 0.94", "O 125 (In3) 2.72 5.34 6.14 5.71 6.44 0.52", "O 145 (In3) 2.97 4.97 4.80 4.42 5.09 0.74", "O 136 (In2Ga) 2.99 5.55 5.73 5.29 5.97 0.60", "In 23 (6 O) 3.06 -161 245 243 259 0.89", "In 35 (6 O, was 5 O) 3.18 -136 -264 -263 -277 0.49", "Ga 62 (5 O) 3.25 -12.6 -13.8 -14.0 -14.3 0.83", "O 105 (In2Ga2) 3.32 -3.34 -3.33 -3.19 -3.38 0.54", "O 126 (In4, was In3) 3.42 4.04 3.40 3.24 3.54 0.74", "O 129 (In3Ga) 3.46 1.75 -0.99 0.88 -1.07 0.92", "O 168 (In2Ga) 3.62 4.86 5.02 4.68 5.25 0.71", "In 27 (6 O, was 5 O) 3.68 -115 131 130 137 0.63", "O 175 (In3Ga) 3.81 -1.12 -1.75 -1.75 -1.73 0.85", "O 91 (In3Ga) 3.91 1.59 2.00 1.99 1.99 0.47", "In 50 (5 O) 3.93 -130 -158 -156 -167 0.82", "O 85 (In2Ga) 3.97 -3.09 -3.11 -3.05 -3.12 0.88"]}, "run_times": ["r²SCAN ground state, with core levels and field gradients, in VASP, 2 runs (180 to 181 atoms): 496 to 846 s each on 16 vCPUs (AMD EPYC).", "LAK ground state, with core levels and field gradients, in VASP (181 atoms): 595 s on 16 vCPUs (Intel Xeon).", "HSE06 ground state, with core levels and field gradients, in VASP (181 atoms): 3,544 s on 16 vCPUs (AMD EPYC)."]}